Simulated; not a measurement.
{"formula": "ThFe2Si2", "space_group": "I4/mmm", "property": "electric field gradients and quadrupole couplings", "method": {"name": "r²SCAN", "program": "dft", "known_error": "In our tests on 74 crystals, none a known magnet or with a U, 83 quadrupole couplings lay typically 10% from the measured ones, but small ones can be far off, and in four salts with nearly degenerate d orbitals Fe's Mössbauer splittings were mostly 1.6 to 3 times too large."}, "notes": ["The gradients are for atoms at rest. Vzz is the tensor's principal value of largest size. A coupling is the size of eQVzz/h, for the isotope's tabulated quadrupole moment Q (Stone, IAEA, INDC(NDS)-0833, 2021).", "Spin–orbit coupling is left out, which can move the gradients at and beside Th. In our tests it moved some heavy elements' by next to nothing, and Bi's in Bi₂Se₃ by over half.", "We haven't compared a gradient at Th with measurement, so the known error doesn't cover it.", "The gradients are those of the magnetic state, whose order, uneven filling of the orbitals or slight distortion can give a site a gradient or an asymmetry that the structure's symmetry forbids. Where it makes a site's atoms differ, the largest is given. An NQR line leaves out the hyperfine field of that order, which would split it.", "The remaining notes are on the crystal's structure and ground state.", "r²SCAN can give a metal moments that are too large, or that the real one lacks, and can choose the wrong order."], "caution": "Some of these results are doubtful; see the notes after them.", "structure": {"cell": {"a": 4.056, "c": 9.99}, "sites": [["Th", "2a", 0, 0, 0], ["Fe", "4d", 0, 0.5, 0.25], ["Si", "4e", 0, 0, 0.3723]], "relaxed_in": "r²SCAN", "starting_structure": "a calculated one from the Materials Project"}, "values": {"sites": {"Th": {"Vzz_1e21_V_per_m2": -17.2, "asymmetry": 0.14, "Vzz_axis": "along c", "isotope": "229Th", "quadrupole_coupling_size_MHz": 1292, "highest_NQR_line_MHz": 386}, "Fe": {"Vzz_1e21_V_per_m2": -1.56, "asymmetry": 0.51}, "Si": {"Vzz_1e21_V_per_m2": 2.82, "asymmetry": 0.21}}}, "ground_state": {"method": "r²SCAN", "program": "dft", "energy_above_hull_meV_per_atom": 0, "magnetic_order": "antiferromagnetic"}, "notes_on_the_results": {"notes": ["At Fe and Si, a coarser mesh of k-points may change the gradient by up to a quarter, or by 0.04 × 10²¹ V/m² where it is small.", "The remaining notes are on the crystal's structure and ground state.", "In its magnetic order, a distortion strains the crystal by up to 1.4%, which is averaged out in the structure that is given."]}, "run_times": {"this_property": ["r²SCAN single point with electric field gradients, 2 runs (10 atoms, spin-polarised): 45 s (11×11×11 k-mesh) and 89 s (2,400 k-points) on 16 vCPUs (AMD EPYC)."]}}